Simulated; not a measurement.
{"material": "amorphous SiO₂/largely crystalline HfO₂ with an oxide layer of 50% Be and 50% Ho, at 10.9×10¹⁴ cations/cm²", "family": "thinner and thicker dipole layers between amorphous silica and largely crystalline hafnia", "design": {"dopant": "Ho", "codopant": "Be", "share": 50, "cations": 12}, "added_cations_1e14_per_cm2": {"Be": 5.44, "Ho": 5.44}, "method": "Learned potentials made this structure. NEP89 quenched the two films, and PET-MAD relaxed them, and then, with every mass set to 25 u, melted the middle of the stack at 5000 K, held it at 3200 K for 4.5 ps, cooled it to 1400 K in 9 ps and then to 100 K, and relaxed it. r²SCAN in our DFT code at 500 eV (PAW, Γ point, dipole correction) then relaxed it for up to 12 steps, towards 0.12 eV/Å. Atoms tagged 0 stayed where the potentials put them, and those tagged 2 moved as one body. The undoped stacks' and crystalline oxides' values were calculated beforehand in our DFT code, with the same PAW files. A threshold shift is the vacuum step of a blank, which is the same stack with a layer of HfO₂, less this stack's. The learned potential is poor for open 4f shells, so it melted Y in place of Ho, and only the DFT relaxation tells the two apart. There Ho is trivalent, with its 4f electrons held in the core, so their levels are left out of the gap. The blank's layer has as many cations as this one. What HSE06 adds to the blank is taken from a blank with eight. No cell was tested for whether bonds still join the silica to the hafnia.", "check_against_measurements": "At this dose the method failed its check. With La, Al and Y, mean shifts from the blank were 0.37 V off, where predicting no shift gives 0.29, though the three came out in the measured order. From the stack with no layer, which wasn't the check's zero, they were 0.20 V off. The measured values were interpolated or scaled from other doses, and the other elements and quantities are unchecked at this one. No measured shift was compared for Be. No measured shift was compared for Ho.", "limits": "There is no silicon channel, gate metal or fixed charge, and the layer was put at the interface by hand. The potentials have no explicit long-range electrostatics. PET-MAD's energies favour large dipoles more than r²SCAN's do, so it probably exaggerates differences between layers. The slab's free faces can set its gap. The melt's height is fixed by an assumed volume for each oxide, which the added thickness mostly repeats.", "note": "This is one small glass. Its step scatters from glass to glass by 0.6 to 1.2 V, depending on the layer, so only the mean of many is a prediction. A state's shares are as our DFT code divides it among the atoms, and another division would give other shares.", "caution": "Some of these results are doubtful; see the notes after them.", "zero_of_the_shifts": "The blank only adds HfO₂ to HfO₂, which should shift nothing, yet its vacuum step lies 0.41 ± 0.05 V from that of the stack with no layer, for an unknown cause. So the zero of these shifts is unsure by about that much, and those from the blank were mostly more negative than the measured ones. This layer's mean shift is negative from the blank and positive from the stack with no layer, so the calculation doesn't show which way it moves a threshold.", "threshold_shift_of_all_cells_V": {"mean": -0.375, "standard_error": 0.075, "cells": 128, "mean_from_the_stack_with_no_layer": 0.035}, "r2SCAN": {"vacuum_step_hafnia_less_silica_eV": -1.673, "slab_gap_eV": 4.198, "highest_filled_state_shares": {"Si": 0.02, "O": 0.93, "Hf": 0.01, "Ho": 0.02, "Be": 0.02}, "lowest_empty_state_shares": {"Si": 0.0, "O": 0.4, "Hf": 0.6, "Ho": 0.0, "Be": 0.0}, "threshold_shift_V": -0.888, "largest_force_left_eV_per_angstrom": 0.276, "dopants": {"Be": {"effective_coordination_number": 2.89, "oxygen_bond_angstrom": 1.563, "share_of_its_oxygens_on_Si": 0.67, "share_of_its_oxygens_on_Hf": 0.27}, "Ho": {"effective_coordination_number": 5.55, "oxygen_bond_angstrom": 2.266, "share_of_its_oxygens_on_Si": 0.54, "share_of_its_oxygens_on_Hf": 0.46}}, "Si_O_Si_bridges": 39, "oxygens_on_one_Si": 18, "O_O_bonds": 0}, "structure_from_the_learned_potentials": {"cell_angstrom": [10.5, 10.5, 29.0], "elements": "Si O O O O O Si Si Si O O Si O O O O Si O Si O O Si Si O O O Si O O Si O O Si Si O Si O Si O O Si Si Si O O O O O Si O O O O O O O O O Si O O O Si O Si O Si O O O Si O Hf Hf Hf O O O O O O O O O O O O Hf Hf Hf O O Hf Hf Hf O Hf Hf O Hf Hf O O O O O Hf O O O Hf Hf O Hf O O O Hf O Hf O O O O O O O O Hf O O O O O O Hf Hf Hf O Hf O O O O Ho Be O O O Be Ho Ho O Ho Be O O O Ho O O Be O O O Be O Be O Ho O", "tags": "111000101110100101011000000101000111100011001001010100101011011010010101222211222112211111121122212121211122111121112212211112222212212122211122111111111111111111111111111", "positions_angstrom": [[9.874, 6.435, 10.807], [9.059, 5.503, 9.734], [4.322, 0.198, 9.69], [1.648, 9.165, 5.485], [3.771, 7.743, 5.107], [7.476, 1.032, 5.748], [2.668, 0.66, 15.024], [8.667, 5.42, 8.161], [0.832, 4.689, 15.672], [7.846, 2.155, 18.315], [8.559, 2.441, 11.9], [5.131, 8.196, 5.894], [9.776, 8.049, 10.63], [7.151, 5.95, 8.041], [3.136, 3.356, 7.05], [7.92, 3.952, 14.323], [9.757, 3.975, 6.138], [8.992, 7.157, 14.469], [4.71, 3.02, 7.022], [6.166, 3.373, 12.41], [1.908, 4.32, 9.187], [0.182, 9.459, 6.101], [2.316, 7.725, 5.803], [6.136, 0.165, 7.77], [9.752, 8.157, 5.763], [8.655, 4.036, 7.327], [6.038, 0.501, 6.21], [2.782, 9.407, 11.657], [9.465, 2.635, 5.333], [1.838, 4.744, 10.748], [4.958, 1.707, 6.084], [1.26, 6.576, 5.384], [10.224, 6.617, 5.948], [4.004, 9.347, 10.615], [2.064, 1.316, 16.4], [7.018, 2.13, 11.723], [0.507, 3.176, 15.098], [5.891, 5.716, 7.052], [1.317, 1.88, 8.352], [0.708, 3.971, 6.856], [5.528, 1.16, 9.049], [6.509, 4.428, 13.624], [0.189, 0.71, 8.51], [9.818, 6.382, 7.52], [10.126, 10.078, 12.449], [0.458, 9.828, 7.676], [9.933, 0.17, 5.385], [6.558, 1.586, 10.244], [9.016, 1.282, 6.101], [1.082, 3.672, 11.651], [6.062, 6.858, 5.878], [10.184, 0.17, 9.964], [9.345, 1.273, 7.722], [4.539, 5.926, 7.944], [3.756, 7.903, 9.766], [2.402, 7.455, 7.413], [9.281, 5.896, 12.242], [9.585, 5.311, 5.21], [9.544, 9.615, 11.033], [3.33, 5.142, 11.19], [4.741, 8.423, 7.464], [5.403, 9.117, 11.432], [0.209, 9.699, 13.901], [5.104, 2.772, 8.566], [6.66, 9.668, 12.268], [5.697, 9.625, 5.387], [1.774, 3.389, 7.921], [0.964, 6.146, 10.766], [5.662, 4.224, 6.452], [5.216, 4.591, 14.637], [3.788, 7.325, 8.22], [7.927, 9.62, 11.28], [4.401, 4.553, 23.453], [7.901, 9.806, 23.472], [6.15, 1.889, 22.357], [7.901, 0.774, 22.079], [4.658, 4.773, 17.822], [6.213, 2.164, 16.174], [6.152, 8.511, 23.841], [4.402, 3.3, 21.869], [7.904, 8.555, 21.886], [6.367, 7.413, 20.151], [6.026, 9.929, 19.547], [6.148, 5.701, 23.886], [6.147, 0.455, 23.893], [4.334, 1.995, 18.156], [6.111, 2.206, 20.181], [2.841, 6.223, 17.938], [4.289, 8.786, 19.77], [6.234, 6.22, 18.323], [7.852, 4.833, 18.062], [4.401, 0.773, 22.071], [9.625, 6.126, 18.44], [0.972, 3.506, 19.861], [4.4, 9.808, 23.468], [0.9, 0.774, 22.072], [0.9, 4.555, 23.459], [7.788, 3.53, 19.802], [4.403, 8.553, 21.885], [6.309, 0.776, 17.999], [7.899, 4.553, 23.457], [6.106, 4.72, 19.912], [2.651, 0.457, 23.889], [9.683, 1.61, 16.619], [4.472, 7.213, 18.552], [2.59, 7.44, 20.188], [2.652, 7.143, 22.366], [9.647, 3.261, 23.832], [9.606, 2.153, 20.24], [0.932, 7.081, 18.187], [4.467, 3.484, 19.666], [0.909, 8.678, 19.766], [9.654, 8.514, 23.842], [7.923, 8.824, 19.742], [9.78, 4.648, 19.764], [9.654, 9.886, 20.102], [7.901, 6.029, 22.073], [9.65, 1.892, 22.361], [6.333, 6.922, 16.368], [9.652, 7.144, 22.367], [2.652, 5.702, 23.886], [2.622, 9.991, 20.123], [8.134, 10.128, 18.086], [9.669, 7.362, 20.182], [2.718, 2.195, 20.234], [2.652, 3.262, 23.824], [0.896, 3.301, 21.875], [9.652, 0.457, 23.893], [2.651, 1.89, 22.355], [7.9, 3.302, 21.872], [3.502, 7.261, 12.979], [9.65, 5.702, 23.887], [0.902, 6.026, 22.073], [3.376, 7.405, 16.275], [0.901, 8.552, 21.885], [9.71, 0.865, 18.588], [0.901, 9.808, 23.468], [6.151, 7.144, 22.365], [6.15, 3.259, 23.826], [2.533, 0.811, 18.565], [8.135, 7.489, 18.115], [0.63, 5.593, 14.362], [4.402, 6.026, 22.068], [2.651, 8.514, 23.839], [9.956, 3.731, 12.952], [0.019, 6.998, 14.132], [2.552, 4.66, 19.37], [6.571, 9.049, 13.788], [6.504, 0.803, 12.655], [3.596, 6.418, 11.785], [8.303, 3.298, 16.398], [4.976, 6.898, 14.686], [0.936, 2.214, 18.396], [5.612, 0.542, 14.731], [8.264, 6.43, 13.349], [10.157, 4.949, 16.793], [3.729, 9.713, 17.881], [9.65, 9.668, 15.078], [4.202, 3.332, 16.168], [1.376, 0.334, 14.134], [0.849, 10.104, 18.259], [2.414, 8.368, 12.762], [3.616, 9.844, 15.24], [6.745, 6.013, 13.245], [2.297, 4.77, 16.402], [3.584, 8.921, 16.541], [3.75, 1.772, 14.538], [0.576, 1.953, 16.128], [6.227, 9.996, 16.462], [7.951, 8.582, 15.953], [0.996, 8.24, 13.644]]}, "structure_after_r2SCAN": {"cell_angstrom": [10.5, 10.5, 29.0], "elements": "Si O O O O O Si Si Si O O Si O O O O Si O Si O O Si Si O O O Si O O Si O O Si Si O Si O Si O O Si Si Si O O O O O Si O O O O O O O O O Si O O O Si O Si O Si O O O Si O Hf Hf Hf O O O O O O O O O O O O Hf Hf Hf O O Hf Hf Hf O Hf Hf O Hf Hf O O O O O Hf O O O Hf Hf O Hf O O O Hf O Hf O O O O O O O O Hf O O O O O O Hf Hf Hf O Hf O O O O Ho Be O O O Be Ho Ho O Ho Be O O O Ho O O Be O O O Be O Be O Ho O", "tags": "111000101110100101011000000101000111100011001001010100101011011010010101222211222112211111121122212121211122111121112212211112222212212122211122111111111111111111111111111", "positions_angstrom": [[10.054, 6.428, 10.678], [9.142, 5.475, 9.702], [4.306, 0.288, 9.586], [1.648, 9.165, 5.485], [3.771, 7.743, 5.107], [7.476, 1.032, 5.748], [2.843, 0.756, 14.567], [8.667, 5.42, 8.161], [1.09, 4.769, 15.332], [8.096, 2.288, 17.882], [8.818, 2.485, 11.608], [5.131, 8.196, 5.894], [9.941, 8.033, 10.488], [7.151, 5.95, 8.041], [3.136, 3.356, 7.05], [8.142, 4.086, 13.975], [9.757, 3.975, 6.138], [9.161, 7.246, 14.214], [4.71, 3.02, 7.022], [6.394, 3.383, 12.13], [1.98, 4.34, 9.137], [0.182, 9.459, 6.101], [2.316, 7.725, 5.803], [6.136, 0.165, 7.77], [9.752, 8.157, 5.763], [8.655, 4.036, 7.327], [6.038, 0.501, 6.21], [2.755, 9.564, 11.492], [9.465, 2.635, 5.333], [2.097, 4.842, 10.661], [4.958, 1.707, 6.084], [1.26, 6.576, 5.384], [10.224, 6.617, 5.948], [4.028, 9.489, 10.543], [2.32, 1.4, 15.974], [7.279, 2.146, 11.502], [0.774, 3.262, 14.763], [5.891, 5.716, 7.052], [1.317, 1.88, 8.352], [0.708, 3.971, 6.856], [5.568, 1.191, 8.994], [6.714, 4.514, 13.275], [0.189, 0.71, 8.51], [9.818, 6.382, 7.52], [9.981, 10.001, 12.408], [0.458, 9.828, 7.676], [9.933, 0.17, 5.385], [6.7, 1.552, 10.095], [9.016, 1.282, 6.101], [1.431, 3.77, 11.621], [6.062, 6.858, 5.878], [10.254, 0.185, 9.967], [9.345, 1.273, 7.722], [4.539, 5.926, 7.944], [3.832, 7.876, 9.82], [2.402, 7.455, 7.413], [9.525, 5.874, 12.114], [9.585, 5.311, 5.21], [9.596, 9.554, 10.922], [3.58, 5.365, 10.885], [4.741, 8.423, 7.464], [5.433, 9.311, 11.326], [0.343, 9.737, 13.748], [5.104, 2.772, 8.566], [6.814, 9.683, 12.06], [5.697, 9.625, 5.387], [1.774, 3.389, 7.921], [1.143, 6.197, 10.613], [5.662, 4.224, 6.452], [5.415, 4.686, 14.263], [3.788, 7.325, 8.22], [7.966, 9.475, 10.971], [4.646, 4.658, 22.964], [8.146, 9.911, 22.982], [6.396, 1.994, 21.868], [8.146, 0.879, 21.59], [4.903, 4.847, 17.385], [6.429, 2.272, 15.762], [6.398, 8.616, 23.352], [4.647, 3.405, 21.38], [8.15, 8.66, 21.397], [6.605, 7.515, 19.682], [6.239, 10.039, 19.116], [6.394, 5.806, 23.397], [6.393, 0.56, 23.404], [4.552, 2.094, 17.696], [6.345, 2.296, 19.679], [3.065, 6.349, 17.52], [4.52, 8.897, 19.291], [6.451, 6.316, 17.851], [8.086, 4.952, 17.61], [4.646, 0.878, 21.582], [9.844, 6.246, 17.993], [1.196, 3.606, 19.362], [4.646, 9.913, 22.979], [1.146, 0.879, 21.583], [1.146, 4.66, 22.97], [8.029, 3.671, 19.34], [4.649, 8.658, 21.396], [6.529, 0.945, 17.614], [8.145, 4.658, 22.968], [6.341, 4.816, 19.472], [2.896, 0.562, 23.4], [9.885, 1.711, 16.17], [4.708, 7.31, 18.099], [2.822, 7.53, 19.688], [2.898, 7.248, 21.877], [9.893, 3.366, 23.343], [9.888, 2.251, 19.754], [1.152, 7.198, 17.722], [4.692, 3.602, 19.192], [1.139, 8.788, 19.287], [9.899, 8.619, 23.353], [8.136, 8.934, 19.276], [10.005, 4.762, 19.317], [9.883, 9.977, 19.627], [8.147, 6.134, 21.584], [9.896, 1.997, 21.872], [6.508, 7.004, 15.934], [9.898, 7.25, 21.878], [2.898, 5.807, 23.397], [2.856, 10.095, 19.671], [8.324, 10.259, 17.652], [9.903, 7.464, 19.713], [2.918, 2.295, 19.745], [2.898, 3.367, 23.335], [1.142, 3.406, 21.386], [9.897, 0.562, 23.404], [2.896, 1.996, 21.866], [8.146, 3.407, 21.382], [3.695, 7.431, 12.575], [9.896, 5.807, 23.398], [1.148, 6.131, 21.584], [3.603, 7.484, 15.824], [1.147, 8.657, 21.396], [9.926, 0.956, 18.115], [1.146, 9.913, 22.978], [6.397, 7.249, 21.876], [6.395, 3.364, 23.337], [2.763, 0.908, 18.098], [8.348, 7.606, 17.654], [0.857, 5.716, 14.08], [4.648, 6.132, 21.579], [2.896, 8.619, 23.35], [10.191, 3.748, 12.721], [0.188, 7.078, 13.89], [2.79, 4.761, 18.924], [6.708, 9.038, 13.556], [6.875, 0.815, 12.479], [3.767, 6.783, 11.211], [8.536, 3.396, 16.004], [5.158, 6.981, 14.219], [1.162, 2.369, 17.831], [5.775, 0.636, 14.412], [8.466, 6.44, 13.136], [10.422, 4.972, 16.463], [3.899, 9.779, 17.423], [9.935, 9.687, 15.04], [4.404, 3.427, 15.734], [1.496, 0.421, 13.753], [1.079, 10.232, 17.812], [2.53, 8.438, 12.563], [3.781, 9.926, 14.777], [6.952, 6.09, 12.878], [2.559, 4.841, 16.033], [3.783, 9.002, 16.076], [3.947, 1.851, 14.094], [0.843, 2.115, 15.898], [6.358, 10.105, 16.123], [8.076, 8.675, 15.604], [1.16, 8.314, 13.439]]}, "notes_on_the_results": {"known_limit": "Where our DFT code holds a lanthanide's 4f shell in the core, it uses pslibrary's PAW files with an added f projector. That projector was set by agreement with VASP, so a repeat in VASP isn't wholly independent. "}, "run_times": ["melt and quench of 2 cells with the learned potential PET-MAD, 64 runs (171 atoms): 2,297 to 5,352 s each on 4 vCPUs (AMD EPYC, Intel Xeon).", "r²SCAN relaxation in our DFT code, 128 runs (171 atoms): 134 to 730 s each on 16 vCPUs (AMD EPYC, Intel Xeon).", "HSE06 single point in our DFT code, 4 runs (171 atoms): 404 to 484 s each on 16 vCPUs (AMD EPYC)."]}